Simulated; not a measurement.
{"material": "amorphous SiO₂/largely crystalline HfO₂ with an oxide layer of 75% C and 25% Ag", "family": "dipole layers between amorphous silica and largely crystalline hafnia", "design": {"dopant": "C", "codopant": "Ag", "share": 25}, "added_cations_1e14_per_cm2": {"Ag": 1.81, "C": 5.44}, "method": "Learned potentials made this structure. NEP89 quenched the two films, and PET-MAD relaxed them, and then, with every mass set to 25 u, melted the middle of the stack at 5000 K, held it at 3200 K for 4.5 ps, cooled it to 1400 K in 9 ps and then to 100 K, and relaxed it. r²SCAN at 500 eV (PAW, Γ point, dipole correction) then relaxed it for up to 12 steps, towards 0.12 eV/Å. Atoms tagged 0 stayed where the potentials put them, and those tagged 2 moved as one body. The undoped stacks' and crystalline oxides' values were calculated beforehand in the DFT code, with the same PAW files. A threshold shift is the vacuum step of a blank, which is the same stack with a layer of HfO₂, less this stack's. In trials with C alone, no chain of bonds joined the silica to the hafnia in 12 of 16 cells. The shift of such a cell is that of two separate faces with the oxide between them, and not of a bonded gate stack. About half of the carbon was free CO₂.", "check_against_measurements": "This method missed its check: for six elements, differences between mean shifts were 0.32 V off, where 0.25 was allowed and predicting no change gives 0.44. That supports a large change's direction, and not its size. The other quantities are unchecked. No measured shift was compared for Ag. No measured shift was compared for C.", "limits": "There is no silicon channel, gate metal or fixed charge, and the layer was put at the interface by hand. The potentials have no explicit long-range electrostatics. PET-MAD's energies favour large dipoles more than r²SCAN's do, so it probably exaggerates differences between layers. The slab's free faces can set its gap. The melt's height is fixed by an assumed volume for each oxide, which the added thickness mostly repeats.", "note": "This is one small glass. Its step scatters from glass to glass by 0.6 to 1.2 V, depending on the layer, so only the mean of many is a prediction. A state's shares are as the DFT code divides it among the atoms, and another division would give other shares.", "zero_of_the_shifts": "The blank only adds HfO₂ to HfO₂, which should shift nothing, yet its vacuum step lies 0.26 ± 0.05 V from that of the stack with no layer, for an unknown cause. So the zero of these shifts is unsure by about that much, and those from the blank were mostly more negative than the measured ones.", "threshold_shift_of_all_cells_V": {"mean": -0.97, "standard_error": 0.121, "cells": 117, "mean_from_the_stack_with_no_layer": -0.696}, "r2SCAN": {"vacuum_step_hafnia_less_silica_eV": -0.21, "slab_gap_eV": 3.827, "highest_filled_state_shares": {"O": 0.38, "Si": 0.0, "Hf": 0.03, "C": 0.0, "Ag": 0.59}, "lowest_empty_state_shares": {"O": 0.48, "Si": 0.03, "Hf": 0.25, "C": 0.04, "Ag": 0.19}, "threshold_shift_V": -1.02, "largest_force_left_eV_per_angstrom": 0.116, "dopants": {"Ag": {"effective_coordination_number": 2.36, "oxygen_bond_angstrom": 2.238, "share_of_its_oxygens_on_Si": 0.0, "share_of_its_oxygens_on_Hf": 0.8}, "C": {"effective_coordination_number": 2.45, "oxygen_bond_angstrom": 1.22, "share_of_its_oxygens_on_Si": 0.0, "share_of_its_oxygens_on_Hf": 0.6}}, "Si_O_Si_bridges": 48, "oxygens_on_one_Si": 0, "O_O_bonds": 0}, "structure_from_the_learned_potentials": {"cell_angstrom": [10.5, 10.5, 30.0], "elements": "O Si O O Si Si O O O O O Si O Si O Si O O Si O O O O Si Si O Si O Si O Si O O O Si Si O O Si O O O Si O Si O Si Si Si O O O Si Si O O O Si O O O O O O O Si O O O O O O O O O Hf Hf O O O O O O O O Hf O O O O O O O Hf O O O O O O Hf Hf O O O O Hf O Hf Hf O O O Hf Hf O O O O Hf O O O Hf O Hf O O O Hf Hf Hf O Hf O Hf O Hf Hf Hf Hf O O Hf O C O O Ag O O O C C O O C O C O O O C O Ag", "tags": "100000110010011000101101101111001010101110010001001100001110001000001010212211122222122112221212211112211111122111121221112122222222221111221111111111111111111111111", "positions_angstrom": [[8.431, 9.431, 9.667], [5.124, 1.172, 6.264], [5.323, 3.706, 8.602], [8.865, 1.651, 5.967], [7.66, 2.62, 6.486], [10.136, 1.412, 6.937], [7.758, 1.311, 12.396], [3.714, 0.449, 10.416], [8.237, 4.099, 6.234], [4.528, 6.225, 8.608], [0.297, 8.48, 12.31], [8.641, 9.618, 8.094], [7.549, 8.554, 5.243], [3.531, 0.921, 11.955], [3.072, 2.488, 12.006], [0.167, 6.698, 8.628], [8.772, 8.165, 7.392], [3.753, 8.69, 9.069], [2.833, 9.985, 9.451], [9.89, 0.076, 7.816], [9.922, 4.296, 10.198], [5.028, 0.97, 12.6], [0.75, 8.021, 7.832], [9.804, 7.371, 11.622], [0.989, 9.91, 11.867], [2.434, 0.303, 8.128], [7.323, 8.682, 10.585], [8.23, 7.812, 11.62], [2.314, 3.476, 10.955], [3.299, 4.292, 9.988], [5.025, 7.752, 8.653], [9.002, 6.321, 5.424], [6.18, 1.79, 10.331], [10.246, 2.674, 7.966], [9.258, 1.679, 11.895], [6.013, 2.256, 8.799], [10.354, 0.524, 12.225], [3.163, 4.462, 7.205], [10.294, 2.835, 9.558], [1.421, 4.466, 11.877], [6.475, 9.799, 11.345], [3.552, 1.296, 5.884], [1.809, 5.321, 6.903], [2.376, 10.449, 12.616], [9.44, 5.14, 6.452], [1.423, 5.681, 8.456], [2.34, 0.419, 6.518], [10.294, 4.474, 11.795], [8.935, 7.883, 5.784], [7.305, 10.165, 7.37], [1.47, 9.686, 10.316], [9.665, 3.144, 12.503], [4.047, 4.688, 8.597], [1.264, 8.144, 6.283], [5.156, 1.198, 7.902], [0.493, 4.634, 6.182], [6.264, 7.825, 9.716], [6.371, 0.873, 11.664], [9.283, 1.787, 10.269], [9.471, 5.82, 7.93], [0.996, 1.225, 6.112], [10.416, 8.448, 5.379], [9.834, 5.919, 12.373], [2.024, 6.709, 6.036], [6.22, 2.295, 5.774], [6.49, 9.203, 6.321], [7.465, 2.416, 8.09], [5.609, 8.139, 7.177], [10.309, 7.147, 10.109], [2.268, 9.375, 5.996], [1.323, 2.539, 10.059], [5.518, 10.246, 5.587], [4.366, 5.08, 24.707], [3.661, 6.546, 17.278], [6.85, 10.328, 22.94], [8.325, 3.329, 24.327], [6.915, 4.934, 19.496], [8.091, 9.614, 19.605], [7.543, 6.905, 19.568], [1.6, 3.325, 22.941], [4.368, 8.577, 24.704], [6.847, 3.33, 22.944], [9.573, 3.337, 22.739], [4.368, 1.578, 24.704], [10.464, 6.537, 18.804], [5.735, 5.08, 23.234], [4.326, 10.331, 22.747], [3.116, 4.316, 19.551], [0.333, 1.607, 21.114], [1.6, 6.825, 22.943], [1.926, 1.573, 24.754], [9.62, 1.581, 24.693], [5.521, 1.578, 21.147], [0.487, 5.076, 23.226], [10.353, 6.277, 15.878], [7.18, 8.58, 24.755], [1.925, 5.073, 24.756], [0.429, 1.569, 16.433], [7.43, 7.459, 14.891], [8.268, 4.907, 20.978], [5.156, 1.72, 17.611], [0.49, 8.575, 23.224], [4.322, 6.831, 22.749], [0.265, 5.104, 21.067], [10.352, 8.54, 21.002], [0.018, 0.362, 18.788], [9.317, 1.869, 17.903], [1.797, 4.629, 16.986], [1.763, 1.377, 19.348], [0.49, 1.575, 23.223], [7.181, 1.578, 24.754], [8.6, 1.775, 19.862], [5.569, 3.246, 18.911], [6.453, 8.707, 19.31], [4.38, 3.289, 20.681], [1.926, 8.577, 24.755], [5.457, 8.791, 20.981], [6.849, 6.828, 22.945], [1.603, 10.326, 22.938], [0.048, 4.831, 17.787], [4.938, 5.785, 12.226], [3.205, 1.952, 18.078], [9.619, 5.081, 24.7], [9.627, 3.39, 20.639], [9.62, 8.577, 24.695], [8.326, 6.827, 24.328], [4.32, 3.334, 22.749], [9.573, 6.83, 22.739], [7.178, 5.078, 24.757], [3.071, 3.324, 24.333], [8.327, 10.327, 24.325], [5.738, 1.578, 23.233], [9.576, 10.329, 22.739], [3.073, 10.325, 24.33], [2.566, 10.02, 19.65], [3.611, 4.382, 17.67], [3.016, 1.731, 20.851], [4.266, 0.02, 20.658], [3.072, 6.825, 24.333], [5.738, 8.579, 23.232], [9.57, 10.439, 20.548], [8.668, 4.103, 18.608], [5.623, 4.886, 21.03], [9.483, 6.658, 20.605], [7.291, 1.989, 17.21], [5.883, 5.113, 12.187], [5.351, 10.496, 18.878], [6.211, 0.35, 16.214], [1.53, 8.177, 19.079], [9.772, 3.414, 16.339], [1.707, 6.827, 14.601], [4.612, 3.19, 16.32], [6.512, 8.019, 14.451], [7.332, 0.789, 16.594], [5.508, 5.664, 17.977], [6.829, 4.442, 12.146], [0.261, 2.65, 15.769], [5.409, 7.891, 17.676], [4.859, 6.757, 17.634], [0.401, 3.072, 18.892], [0.855, 3.034, 14.762], [8.466, 0.253, 16.6], [0.795, 6.543, 15.233], [5.592, 8.558, 14.002], [3.054, 2.852, 14.818]]}, "structure_after_r2SCAN": {"cell_angstrom": [10.5, 10.5, 30.0], "elements": "O Si O O Si Si O O O O O Si O Si O Si O O Si O O O O Si Si O Si O Si O Si O O O Si Si O O Si O O O Si O Si O Si Si Si O O O Si Si O O O Si O O O O O O O Si O O O O O O O O O Hf Hf O O O O O O O O Hf O O O O O O O Hf O O O O O O Hf Hf O O O O Hf O Hf Hf O O O Hf Hf O O O O Hf O O O Hf O Hf O O O Hf Hf Hf O Hf O Hf O Hf Hf Hf Hf O O Hf O C O O Ag O O O C C O O C O C O O O C O Ag", "tags": "100000110010011000101101101111001010101110010001001100001110001000001010212211122222122112221212211112211111122111121221112122222222221111221111111111111111111111111", "positions_angstrom": [[8.429, 9.434, 9.664], [5.124, 1.172, 6.264], [5.323, 3.706, 8.602], [8.865, 1.651, 5.967], [7.66, 2.62, 6.486], [10.136, 1.412, 6.937], [7.763, 1.341, 12.394], [3.737, 0.419, 10.412], [8.237, 4.099, 6.234], [4.528, 6.225, 8.608], [0.31, 8.47, 12.3], [8.641, 9.618, 8.094], [7.549, 8.554, 5.243], [3.536, 0.919, 11.94], [3.128, 2.487, 11.923], [0.167, 6.698, 8.628], [8.772, 8.165, 7.392], [3.753, 8.69, 9.069], [2.834, 9.981, 9.452], [9.89, 0.076, 7.816], [9.916, 4.287, 10.202], [5.035, 0.972, 12.599], [0.75, 8.021, 7.832], [9.812, 7.362, 11.626], [0.996, 9.906, 11.868], [2.434, 0.303, 8.128], [7.33, 8.68, 10.588], [8.234, 7.789, 11.601], [2.328, 3.48, 10.934], [3.304, 4.327, 9.986], [5.025, 7.752, 8.653], [9.002, 6.321, 5.424], [6.185, 1.771, 10.323], [10.246, 2.674, 7.966], [9.276, 1.68, 11.907], [6.013, 2.256, 8.799], [10.351, 0.507, 12.224], [3.163, 4.462, 7.205], [10.3, 2.833, 9.562], [1.435, 4.478, 11.838], [6.503, 9.796, 11.372], [3.552, 1.296, 5.884], [1.809, 5.321, 6.903], [2.382, 10.451, 12.599], [9.44, 5.14, 6.452], [1.423, 5.681, 8.456], [2.34, 0.419, 6.518], [10.312, 4.469, 11.793], [8.935, 7.883, 5.784], [7.305, 10.165, 7.37], [1.469, 9.689, 10.311], [9.717, 3.134, 12.525], [4.047, 4.688, 8.597], [1.264, 8.144, 6.283], [5.156, 1.198, 7.902], [0.493, 4.634, 6.182], [6.261, 7.837, 9.715], [6.383, 0.874, 11.672], [9.3, 1.785, 10.28], [9.471, 5.82, 7.93], [0.996, 1.225, 6.112], [10.416, 8.448, 5.379], [9.853, 5.912, 12.374], [2.024, 6.709, 6.036], [6.22, 2.295, 5.774], [6.49, 9.203, 6.321], [7.465, 2.416, 8.09], [5.609, 8.139, 7.177], [10.308, 7.139, 10.106], [2.268, 9.375, 5.996], [1.337, 2.55, 10.031], [5.518, 10.246, 5.587], [5.295, 5.18, 24.451], [4.717, 6.534, 16.72], [7.78, 10.428, 22.683], [9.254, 3.429, 24.07], [7.859, 5.015, 19.234], [8.992, 9.735, 19.327], [8.483, 6.998, 19.316], [2.53, 3.426, 22.684], [5.297, 8.678, 24.447], [7.777, 3.43, 22.688], [10.502, 3.437, 22.483], [5.298, 1.678, 24.448], [11.377, 6.6, 18.531], [6.665, 5.18, 22.978], [5.255, 10.431, 22.49], [4.095, 4.452, 19.257], [1.273, 1.69, 20.855], [2.53, 6.925, 22.686], [2.855, 1.674, 24.498], [10.55, 1.681, 24.436], [6.449, 1.668, 20.876], [1.416, 5.176, 22.969], [11.145, 6.238, 15.573], [8.109, 8.68, 24.499], [2.854, 5.173, 24.499], [1.498, 1.616, 16.295], [7.832, 7.877, 14.76], [9.217, 4.991, 20.704], [6.132, 1.773, 17.388], [1.419, 8.675, 22.967], [5.251, 6.931, 22.492], [1.207, 5.203, 20.804], [11.27, 8.639, 20.732], [0.947, 0.425, 18.566], [10.274, 1.933, 17.678], [2.723, 4.704, 16.703], [2.703, 1.467, 19.093], [1.42, 1.675, 22.966], [8.11, 1.678, 24.498], [9.542, 1.883, 19.616], [6.536, 3.302, 18.668], [7.381, 8.774, 19.046], [5.316, 3.394, 20.417], [2.855, 8.677, 24.498], [6.415, 8.89, 20.724], [7.779, 6.928, 22.688], [2.532, 10.426, 22.681], [0.973, 4.902, 17.516], [5.327, 6.058, 12.285], [4.17, 2.096, 17.842], [10.548, 5.181, 24.444], [10.586, 3.489, 20.398], [10.55, 8.677, 24.439], [9.256, 6.927, 24.071], [5.25, 3.434, 22.493], [10.502, 6.93, 22.482], [8.108, 5.178, 24.501], [4.0, 3.425, 24.077], [9.256, 10.427, 24.068], [6.667, 1.678, 22.976], [10.505, 10.429, 22.482], [4.002, 10.425, 24.074], [3.504, 10.122, 19.387], [4.548, 4.41, 17.37], [3.949, 1.833, 20.587], [5.207, 0.112, 20.415], [4.002, 6.925, 24.077], [6.668, 8.679, 22.976], [10.477, 10.527, 20.309], [9.612, 4.188, 18.314], [6.577, 4.968, 20.77], [10.415, 6.75, 20.344], [8.25, 2.038, 16.999], [6.164, 5.313, 11.982], [6.258, 10.551, 18.605], [7.198, 0.438, 15.924], [2.409, 8.296, 18.8], [10.753, 3.393, 16.072], [2.342, 6.563, 14.023], [5.605, 3.212, 16.046], [6.804, 8.356, 14.508], [8.315, 0.887, 16.304], [6.43, 5.716, 17.755], [6.997, 4.562, 11.676], [1.249, 2.627, 15.551], [6.327, 7.935, 17.405], [5.825, 6.783, 17.277], [1.345, 3.165, 18.643], [1.79, 2.933, 14.479], [9.47, 0.398, 16.224], [1.515, 6.384, 14.796], [5.774, 8.812, 14.237], [3.961, 2.783, 14.729]]}, "run_times": ["melt and quench of 2 cells with the learned potential PET-MAD, 64 runs (165 atoms): 2,186 to 5,695 s each on 4 vCPUs (AMD EPYC, Intel Xeon).", "r²SCAN relaxation, 126 runs (165 atoms): 220 to 1,682 s each on 16 vCPUs (AMD EPYC, Intel Xeon).", "HSE06 single point, 4 runs (165 atoms): 579 to 944 s each on 16 vCPUs (AMD EPYC, Intel Xeon)."]}